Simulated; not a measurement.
{"formula": "La2SbAs", "space_group": "R-3m", "property": "relaxed structure and formation energy", "method": {"name": "r²SCAN+rVV10", "program": "dft"}, "notes": ["A learned potential took the relaxation's first steps, and DFT finished it. No distortion of lower symmetry was looked for, except any that an order of spins or orbitals brings, so the crystal may be unstable against one.", "The values with spin–orbit coupling rest on a further run, with no atom moved. All the others leave it out.", "The hull is built from a list of measured and predicted phases of these elements, in the same method. Most of those were relaxed by a learned potential and then loosely by DFT, which in a few left the potential's cell as it was.", "The states at the Fermi level are averaged over about 0.1 eV.", "The formation energy is relative to double hcp La, rhombohedral Sb and grey As.", "Our list of phases has no other structure of this formula, so none was compared."], "values": {"formation_energy_eV_per_atom": -1.661, "energy_above_hull_meV_per_atom": 16, "cohesive_energy_eV_per_atom": 5.24, "band_gap_eV": 0.0, "states_at_fermi_level_per_eV_per_atom": 0.06, "unenhanced_sommerfeld_coefficient_mJ_per_K2_per_mol_of_atoms": 0.15, "density_g_per_cm3": 6.15, "volume_Å3_per_atom": 32.03, "magnetic_order": "none", "formation_energy_with_spin_orbit_eV_per_atom": -1.665, "band_gap_with_spin_orbit_eV": 0.0, "states_at_fermi_level_with_spin_orbit_per_eV_per_atom": 0.08, "dimensions_of_bonding": 3, "is_polar": false, "nearest_neighbours_Å": {"La–As": 3.12, "La–Sb": 3.24}, "neighbours": {"La": "3 As at 3.12 Å and 3 Sb at 3.24 Å", "Sb": "6 La at 3.24 Å [octahedron]", "As": "6 La at 3.12 Å [AsLa₆ octahedron]"}, "lowest_mixture_of_other_formulas": [{"formula": "LaAs", "space_group": "Fm-3m", "share_of_atoms": 0.5, "formation_energy_eV_per_atom": -1.834, "structure_is_from": "the Materials Project"}, {"formula": "LaSb", "space_group": "Fm-3m", "share_of_atoms": 0.5, "formation_energy_eV_per_atom": -1.52, "structure_is_from": "the Materials Project"}], "energy_above_that_mixture_meV_per_atom": 16}, "structure": {"cell": {"a": 4.482, "c": 22.098}, "sites": [["La", "6c", 0, 0, 0.2451], ["Sb", "3a", 0, 0, 0], ["As", "3b", 0, 0, 0.5]], "relaxed_in": "r²SCAN+rVV10", "before_relaxation": {"source": "a calculated one from the Alexandria database", "space_group": "R-3m", "cell": {"a": 4.49, "c": 22.148}, "sites": [["La", "6c", 0, 0, 0.245], ["Sb", "3a", 0, 0, 0], ["As", "3b", 0, 0, 0.5]]}}, "notes_on_the_results": {"notes": ["Through its 3 As, La shares edges with 3 La, and corners with 9 La (La–As–La 92 to 180°). That count leaves out Sb.", "The relaxed crystal is itself among the listed phases, one from Alexandria.", "No lower state came from starting with parallel spins.", "It has no gap, as the valence and conduction bands overlap, by at least 0.21 eV.", "With spin–orbit coupling it has no gap, as the valence and conduction bands overlap by at least 0.37 eV. Without it there is none, as they overlap by at least 0.21 eV. The two overlaps come from different k-points, so a change in them needn't all be the coupling's."], "on_the_method": {"known_error": "On compounds with a large volume per atom in our tests, it missed measured formation enthalpies by 0.06 eV per atom and volumes by 1.7% on average. Its competing phases and elements may have used any of our builds. Put on one zero, their energies agreed within 0.13 meV per atom in nine of ten, but about one magnetic run in fifty ended in another state."}}, "run_times": {"relaxation_and_ground_state": ["The learned potential PET-MAD, first guess at the structure, which DFT may not use (4 atoms): 11 s on 4 vCPUs (AMD EPYC).", "r²SCAN+rVV10 single point, 4 runs (4 atoms): from 6 s (256 k-points, light settings) to 10 s (256 k-points, spin-polarised, light settings) on 4 vCPUs (AMD EPYC), summing to 33 s.", "r²SCAN+rVV10 relaxation (4 atoms, 338 k-points, 4 steps): 12 s on 4 vCPUs (AMD EPYC).", "r²SCAN+rVV10 relaxation (4 atoms, 1,728 k-points, 3 steps): 9 s on 16 vCPUs (AMD EPYC).", "r²SCAN+rVV10 single point with band energies, 2 runs (4 atoms, 392 k-points): 8 s (bands at 8 k-points) and 16 s (bands at 180 k-points) on 4 vCPUs (AMD EPYC).", "r²SCAN+rVV10 single point with band energies (4 atoms, 392 k-points, bands at 663 k-points): 12 s on 16 vCPUs (AMD EPYC).", "r²SCAN+rVV10 single point with density of states (4 atoms, 1,323 k-points): 10 s on 16 vCPUs (AMD EPYC).", "r²SCAN+rVV10+SOC single point with density of states (4 atoms, 1,323 k-points): 19 s on 16 vCPUs (AMD EPYC).", "r²SCAN+rVV10+SOC single point with band energies (4 atoms, 1,323 k-points, bands at 10 k-points): 9 s on 16 vCPUs (AMD EPYC).", "Together these used 21 vCPU-minutes."]}}